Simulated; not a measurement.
{"formula": "HgInUCl6", "space_group": "P-31c", "property": "magnetic ordering temperature, exchange couplings and magnons", "method": {"name": "r²SCAN+rVV10 fit to collinear orders' energies, with a classical Monte Carlo", "program": "The DFT code and UppASD 6.0.2", "known_error": "Our tests had too few crystals with such spins to give its error."}, "notes": ["These values belong to the calculated collinear order, which may well not be the real one, and another order would have others.", "The couplings are from the energies of collinear orders, with the relaxed crystal held. 9 runs were made, in cells of up to 36 atoms. The k-meshes have 16 to 48 points.", "The Curie–Weiss temperature is much rougher than an ordering temperature, and can have the wrong sign where couplings compete.", "With the same couplings, quantum spins S would have mean-field and Curie–Weiss temperatures (S + 1)/S times as large as these classical ones.", "The remaining notes are on the crystal's structure and ground state.", "A partly filled 5f shell has several states in r²SCAN, and a calculation can end in one that is up to 0.1 eV per atom above the lowest, with another gap and another ranking of the magnetic orders. In our tests against measurement, r²SCAN bound uranium's fluorides and chlorides too strongly, by 0.06 to 0.24 eV per atom, and most at its highest valences.", "The ground state's moments on uranium are the spins alone, without the orbital moments that spin–orbit coupling brings. The real moments on uranium, and their order, may be quite different, or they may vanish.", "r²SCAN puts the filled 5f levels of uranium too high and the empty ones too low, so the real gap may be much wider than r²SCAN's, as it was by 1.5 to 2 eV in our tests of three dioxides.", "With spin–orbit coupling a gap in r²SCAN+rVV10 is usually too narrow, so it needn't be nearer the real one than the gap without.", "r²SCAN+rVV10 can choose the wrong magnetic order, or give one to a crystal that really has none."], "caution": "Some of these results are doubtful; see the notes after them.", "values": {"neel_temperature_K": null}, "structure": {"cell": {"a": 7.812, "c": 11.624}, "sites": [["Hg", "2b", 0, 0, 0], ["In", "2c", "1/3", "2/3", 0.25], ["U", "2d", "2/3", "1/3", 0.25], ["Cl", "12i", 0.0582, 0.4058, 0.6266]], "relaxed_in": "r²SCAN+rVV10", "starting_structure": "a calculated one from the Alexandria database"}, "ground_state": {"method": "r²SCAN+rVV10", "program": "dft", "energy_above_hull_meV_per_atom": 201, "magnetic_order": "antiferromagnetic"}, "notes_on_the_results": {"notes": ["The fit is too poor for any of the figures below to be given as a value. Such a misfit comes from couplings of more than two spins, from orbitals that are filled differently in different orders, or from longer couplings than could be fitted.", "They are fitted to E = −Σ J e·e over pairs of unit vectors, so a positive J favours parallel spins. There are 2 couplings, out to 7.8 Å, which take in those of longer bonds. Of the couplings, 1 is too small to tell from none, and taken as none. The fit misses the energies by 0.36 meV per spin, where those energies span 1.9 meV per spin. The spins are U 1.0 μB, by the orders' net moments. Spin–orbit coupling is left out, and the functional describes the f moments of U badly, so what follows may be far from the truth.", "The chief couplings in meV, each with the first atom's number of such neighbours and how their spins lie: U–U −0.31 (6 at 7.81 Å, 67% opposed).", "All of one atom's couplings add up to: U +0.63 meV. In such a sum each counts as positive where it favours this order. In the model, parallel spins lie 1.3 meV per spin above this order, with the structure held.", "Cooled in UppASD, the model ends in a spiral or canted state, 0.16 meV per spin below this order. That gain is 33.3% of the cooled state's energy. In that state the U–U pairs at 7.81 Å that are parallel in this order have a mean cosine of −0.50, and the U–U pairs at 7.81 Å that are opposed in this order have a mean cosine of −0.50. The gain is under twice what the fit misses its own energies by, so it doesn't show which state is really lower.", "In a classical Monte Carlo (UppASD) the cooled state orders at 1.1 K, against 3.7 K in mean field. That state isn't the collinear order that was calculated. In one direction its order has next to no stiffness, since its layers or chains are hardly coupled or since couplings cancel, and a lone layer or chain of such spins never quite orders. So the Monte Carlo's figure is only an estimate: the temperature at which the order spreads across the finite sample that was simulated, or across one of its layers. Whether and where the real crystal orders would depend on its anisotropy and on quantum fluctuations, which are left out. The Curie–Weiss temperature is −7.3 K for these classical spins.", "The remaining notes are on the crystal's structure and ground state.", "The crystal's relaxation moved far from the starting structure.", "The crystal's strongest bonds, judged by their lengths, formed layers before its relaxation, and now form a three-dimensional network.", "The spins lie 7.4 Å or more apart and hardly couple, so they would be paramagnetic at all but the lowest temperatures.", "The ground state's band edges weren't searched for again with spin–orbit coupling, so its gap with that may be too wide."]}, "run_times": {"this_property": ["r²SCAN+rVV10 single point, 9 runs (spin-polarised): from 13 s (18 atoms, 48 k-points) to 47 s (36 atoms, 16 k-points) on 16 vCPUs (Intel Xeon), summing to 4.6 min.", "UppASD, classical Heisenberg Monte Carlo temperature scan with the model's ground state (4 spins and 12 couplings per cell, supercells of some thousands of spins): 89 s on 16 vCPUs (AMD EPYC).", "Together these used 97 vCPU-minutes."]}}